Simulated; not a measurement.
{"molecule": "FeO(OH)", "what": "How hydroxooxoiron ionises, takes up an electron and breaks into ions, in the gas", "formula": "HFeO2", "ligands": {"OH": "hydroxo"}, "about": "Each species is calculated as one molecule in vacuum, in its lowest form found. Molecules are chosen to fill series, and some have never been made.", "series": ["The ions of MO(OH), in the gas", "The ions of Fe(O)X, in the gas", "The ions of FeO(OH)ₙ, in the gas", "Ions by the loss of O from MO(OH), in the gas", "Ions by the loss of O from Fe(O)X, in the gas", "Ions by the loss of O from FeO(OH)ₙ, in the gas", "Ions by the loss of OH from MO(OH), in the gas", "Ions by the loss of X from Fe(O)X, in the gas"], "method": {"program": "PySCF 2.15.1, with density fitting. Our own code converges most of its orbitals, by direct minimisation, moves the atoms, and does some of its sums in a faster order.", "structures": "Relaxed in ωB97X-D3(BJ) and def2-TZVP (def2-SVP on C and H past 12 atoms), with core potentials beyond Kr, and with diffuse s and p functions for an anion. Differences of its forces gave the harmonic vibrations. Hirshfeld's charges and spins rest on spherical, spin-restricted Hartree–Fock atoms in their ground configurations, with fractional fillings.", "search": "A neutral's shapes, conformers and spins were searched with the learned potential OrbMol-v2, and then with DFT. Each ion was relaxed in its likely spins, first in def2-SVP, from the neutral's structure, from forms that the potential proposed and, with up to 8 atoms, from stretched and bent ones. It's the lowest form that any start reached, even if its bonds changed. Other isomers weren't searched for, and may lie lower.", "energies": "Differences of single points on those structures, with all electrons and scalar relativity (X2C), in x2c-TZVPPall with diffuse s, p and d functions (on H, x2c-TZVPall with a diffuse s). Each electronic state is the lowest found in ωB97X-D3(BJ), and the other methods start from it. Open shells are unrestricted, and so is a singlet where that was found to lower it. The main method is ωB97M-V, whose VV10 term is added after convergence, and B2GP-PLYP is a double hybrid. Each species has the spin that is lowest in ωB97M-V, unless all three other functionals put another lower. PBE0, and r²SCAN more so, tend to spread a hole or an extra electron too widely, which makes such ions too stable. An anion counts only if it holds its electron, in ωB97M-V and at its own structure, since the energy of one that doesn't depends on the basis.", "CCSD(T)": "On BHandHLYP's determinant of the same state, in x2c-QZVPPall with diffuse s to f functions (on H, x2c-TZVPPall with diffuse s and p). The empty orbitals are cut to the natural ones with fillings over about 10⁻⁴, and MP2 adds the rest. The valence is correlated, with the outer core of groups 1 to 12 and the filled d shell of groups 13 and 14. It isn't extrapolated to a complete basis.", "shared_terms": "Every method's value includes the same spin–orbit shift, from two-component X2C with Boettger's screening, in a split-valence basis, with 30% exact and 70% non-collinear Slater exchange, whose spin part is scaled where a transition metal's spin would otherwise change. In tests that scaling itself lowered a state by up to 0.14 eV (2% of an ionisation energy), and which states had it isn't recorded. The shift can also miss much of a degenerate level's lowering, which matters most in small radicals of heavy metals. Adiabatic values and thresholds are for 0 K, with the same unscaled zero-point energies. Vertical ones have none. An affinity is positive where the anion lies below the neutral.", "neutrals_whose_search_was_refined_in_PBE0-D3(BJ)_in_dft": ["OH"]}, "checks_against_measurements": ["On 24 measured vertical ionisation energies of transition metals' compounds (d⁰ and d¹⁰ halides and oxides, metallocenes and two carbonyls), ωB97M-V is off by a mean of 0.22 eV (2.3%), which passes the limit of 5% that was set beforehand, as do its trends. It had no case like this one, so this counts as unchecked.", "On 23 measured adiabatic ionisation energies of transition metals' compounds (small oxides, carbonyls, Cp compounds and three monofluorides), ωB97M-V is off by a mean of 0.22 eV (2.9%), which passes the limit of 5% that was set beforehand, as do its trends. It had no case like this one, so this counts as unchecked.", "On 36 measured adiabatic electron affinities of transition metals' compounds (mostly oxides and carbonyls, with only two halides), ωB97M-V is off by a mean of 0.20 eV (9.8%), which passes the limit of 12% that was set beforehand, as do its trends. It had no case like this one, so this counts as unchecked.", "On 14 measured vertical detachment energies (two thirds of them of metal halides' closed-shell anions), ωB97M-V is off by a mean of 0.13 eV (2.7%), but that is too few to judge. It gave no value for 1 more. Its mean signed error is -2.0%, and its largest is 0.22 eV. Its differences between related molecules are 17% off, and 5 of the 5 that are clearly not zero have the right sign. The other methods' mean errors are PBE0-D3(BJ) 11.1% on 14, r²SCAN-D4 15.0% on 14, B2GP-PLYP-D3(BJ) 5.4% on 14, CCSD(T) 1.2% on 14.", "On 16 measured thresholds of dissociative ionisation (of halomethanes, three hydrides and three carbonyls), ωB97M-V is off by a mean of 0.25 eV (2.1%), which passes the limit of 3% that was set beforehand, as do its trends. It had no case like this one, so this counts as unchecked.", "Vertical affinities and the other thresholds have no check of their own."], "check_of_the_search": "120 of these molecules, of up to 25 atoms, were drawn at random and calculated again from other starts, with twice the search. Of 63 main-group ones, 59 kept their ionisation energies and adiabatic affinity within 0.05 eV (about 0.5% of an ionisation energy), and in 1 a value changed by over 0.2 eV or only one search found the ion. Of 57 with a transition metal, 54 kept their ionisation energies and adiabatic affinity within 0.05 eV (about 0.5% of an ionisation energy), and in none a value changed by over 0.2 eV or only one search found the ion.", "check_in_a_second_code": "Psi4 1.11 repeated ωB97M-V's single points for 56 small molecules drawn at random, from its own first guess and with no search for the electronic state. Of 99 adiabatic ionisation energies and affinities, 88 agree within 0.02 eV (about 0.2% of an ionisation energy, or 1% of an affinity), and 9 differ by over 0.1 eV. In 8 of those Psi4's total energies are the higher, as they would be if it stopped in a higher state. The median difference is 0.3 meV. ", "doubts": ["Some of these results are doubtful; see the notes after them."], "ionisation": {"vertical_ionisation_energy": {"eV": {"ωB97M-V": 10.27, "PBE0-D3(BJ)": 10.17, "r²SCAN-D4": 10.07, "B2GP-PLYP-D3(BJ)": 10.64, "CCSD(T)": 10.44}, "agreement": "They agree on its sign, and span 0.57 eV (6% of ωB97M-V's).", "of_which_eV": {"spin–orbit": 0.0}}, "adiabatic_ionisation_energy": {"eV": {"ωB97M-V": 9.76, "PBE0-D3(BJ)": 9.67, "r²SCAN-D4": 9.18, "B2GP-PLYP-D3(BJ)": 10.58, "CCSD(T)": 9.68}, "agreement": "They agree on its sign, and span 1.40 eV (14% of ωB97M-V's).", "of_which_eV": {"zero-point": 0.07, "spin–orbit": 0.0}}, "the_ion's_relaxation_from_the_neutral's_structure_in_ωB97M-V_eV": -0.57, "the_orbital_that_is_emptied_in_ωB97M-V": {"percent_on": {"O 2p": 94, "Fe 3d": 5}, "rms_radius_Å": 1.0, "without_that_electron_it_is_a": "quintet"}}, "attachment": {"vertical_electron_affinity": {"eV": {"ωB97M-V": 2.08, "PBE0-D3(BJ)": 1.87, "r²SCAN-D4": 1.84, "B2GP-PLYP-D3(BJ)": 1.9, "CCSD(T)": 1.79}, "agreement": "They agree on its sign, and span 0.29 eV (14% of ωB97M-V's).", "of_which_eV": {"spin–orbit": 0.0}}, "adiabatic_electron_affinity": {"eV": {"ωB97M-V": 2.21, "PBE0-D3(BJ)": 1.98, "r²SCAN-D4": 1.93, "B2GP-PLYP-D3(BJ)": 2.02, "CCSD(T)": 1.9}, "agreement": "They agree on its sign, and span 0.31 eV (14% of ωB97M-V's).", "of_which_eV": {"zero-point": 0.0, "spin–orbit": 0.0}}, "anion's_vertical_detachment_energy": {"eV": {"ωB97M-V": 2.36, "PBE0-D3(BJ)": 2.13, "r²SCAN-D4": 2.08, "B2GP-PLYP-D3(BJ)": 2.07, "CCSD(T)": 2.05}, "agreement": "They agree on its sign, and span 0.31 eV (13% of ωB97M-V's).", "of_which_eV": {"spin–orbit": 0.0}}, "the_ion's_relaxation_from_the_neutral's_structure_in_ωB97M-V_eV": -0.13, "the_extra_electron's_orbital_in_the_relaxed_anion_in_ωB97M-V": {"percent_on": {"Fe 3d": 99}, "rms_radius_Å": 0.8, "without_that_electron_it_is_a": "sextet"}}, "breaking": {"a_threshold_is": "The least energy that an electron has to bring, for two parts at rest in their lowest forms. An ion can appear later than that, since no barrier or rate of breaking is calculated, and attachment happens only at the molecule's resonances, which aren't calculated either. A negative threshold means that the step gives out energy. To break a bond into neutrals or an ion pair, an electron usually has to excite the molecule first, which can take several eV more than the energy given. Only the breaks that are listed were calculated, and another, such as one within a ligand or the loss of H2 or HX, may need less.", "breaks": [{"parts": [{"species": "Fe(OH)", "name": "hydroxoiron", "spins": {"Fe(OH)": "sextet", "Fe(OH)⁺": "quintet", "Fe(OH)⁻": "quintet"}, "in_ωB97M-V_eV": {"adiabatic ionisation energy": 7.44, "adiabatic electron affinity": 1.3}}, {"species": "O", "name": "oxygen atom", "spins": {"O": "triplet", "O⁺": "quartet", "O⁻": "doublet"}, "in_ωB97M-V_eV": {"adiabatic ionisation energy": 13.79, "adiabatic electron affinity": 1.47}}], "thresholds": [{"bond dissociation energy at 0 K": "FeO(OH) → Fe(OH) + O", "eV": {"ωB97M-V": 4.36, "PBE0-D3(BJ)": 4.38, "r²SCAN-D4": 4.99, "B2GP-PLYP-D3(BJ)": 4.45, "CCSD(T)": 4.71}, "agreement": "They agree on its sign, and span 0.63 eV (14% of ωB97M-V's).", "of_which_eV": {"zero-point": -0.07, "spin–orbit": 0.0}}, {"dissociative ionisation": "e⁻ + FeO(OH) → Fe(OH)⁺ + O + 2 e⁻", "eV": {"ωB97M-V": 11.79, "PBE0-D3(BJ)": 11.98, "r²SCAN-D4": 12.63, "B2GP-PLYP-D3(BJ)": 12.05, "CCSD(T)": 12.35}, "agreement": "They agree on its sign, and span 0.84 eV (7% of ωB97M-V's).", "of_which_eV": {"zero-point": -0.07, "spin–orbit": 0.0}, "dissociation_energy_of_FeO(OH)⁺_into_these_in_ωB97M-V_eV": 2.03}, {"dissociative ionisation": "e⁻ + FeO(OH) → Fe(OH) + O⁺ + 2 e⁻", "eV": {"ωB97M-V": 18.14, "PBE0-D3(BJ)": 18.21, "r²SCAN-D4": 18.68, "B2GP-PLYP-D3(BJ)": 18.1, "CCSD(T)": 18.21}, "agreement": "They agree on its sign, and span 0.58 eV (3% of ωB97M-V's).", "of_which_eV": {"zero-point": -0.07, "spin–orbit": 0.0}, "dissociation_energy_of_FeO(OH)⁺_into_these_in_ωB97M-V_eV": 8.38}, {"dissociative attachment": "e⁻ + FeO(OH) → Fe(OH)⁻ + O", "eV": {"ωB97M-V": 3.05, "PBE0-D3(BJ)": 3.29, "r²SCAN-D4": 3.8, "B2GP-PLYP-D3(BJ)": 3.36, "CCSD(T)": 3.5}, "agreement": "They agree on its sign, and span 0.75 eV (25% of ωB97M-V's).", "of_which_eV": {"zero-point": -0.07, "spin–orbit": 0.0}, "dissociation_energy_of_FeO(OH)⁻_into_these_in_ωB97M-V_eV": 5.26}, {"dissociative attachment": "e⁻ + FeO(OH) → Fe(OH) + O⁻", "eV": {"ωB97M-V": 2.89, "PBE0-D3(BJ)": 3.01, "r²SCAN-D4": 3.5, "B2GP-PLYP-D3(BJ)": 3.08, "CCSD(T)": 3.32}, "agreement": "They agree on its sign, and span 0.61 eV (21% of ωB97M-V's).", "of_which_eV": {"zero-point": -0.07, "spin–orbit": 0.0}, "dissociation_energy_of_FeO(OH)⁻_into_these_in_ωB97M-V_eV": 5.1}, {"ion pair": "e⁻ + FeO(OH) → Fe(OH)⁺ + O⁻ + e⁻", "eV": {"ωB97M-V": 10.32, "PBE0-D3(BJ)": 10.62, "r²SCAN-D4": 11.14, "B2GP-PLYP-D3(BJ)": 10.68, "CCSD(T)": 10.96}, "agreement": "They agree on its sign, and span 0.82 eV (8% of ωB97M-V's).", "of_which_eV": {"zero-point": -0.07, "spin–orbit": 0.0}}]}, {"parts": [{"species": "FeO", "name": "iron monoxide", "spins": {"FeO": "quintet", "FeO⁺": "sextet", "FeO⁻": "quartet"}, "in_ωB97M-V_eV": {"adiabatic ionisation energy": 8.66, "adiabatic electron affinity": 1.58}}, {"species": "OH", "name": "hydroxyl radical", "spins": {"OH": "doublet", "OH⁺": "triplet", "OH⁻": "singlet"}, "in_ωB97M-V_eV": {"adiabatic ionisation energy": 12.98, "adiabatic electron affinity": 1.7}}], "thresholds": [{"bond dissociation energy at 0 K": "FeO(OH) → FeO + OH", "eV": {"ωB97M-V": 3.77, "PBE0-D3(BJ)": 3.75, "r²SCAN-D4": 3.79, "B2GP-PLYP-D3(BJ)": 4.42, "CCSD(T)": 4.12}, "agreement": "They agree on its sign, and span 0.67 eV (18% of ωB97M-V's).", "of_which_eV": {"zero-point": -0.09, "spin–orbit": 0.0}}, {"dissociative ionisation": "e⁻ + FeO(OH) → FeO⁺ + OH + 2 e⁻", "eV": {"ωB97M-V": 12.43, "PBE0-D3(BJ)": 12.38, "r²SCAN-D4": 12.49, "B2GP-PLYP-D3(BJ)": 12.31, "CCSD(T)": 12.58}, "agreement": "They agree on its sign, and span 0.27 eV (2% of ωB97M-V's).", "of_which_eV": {"zero-point": -0.09, "spin–orbit": 0.0}, "dissociation_energy_of_FeO(OH)⁺_into_these_in_ωB97M-V_eV": 2.67}, {"dissociative ionisation": "e⁻ + FeO(OH) → FeO + OH⁺ + 2 e⁻", "eV": {"ωB97M-V": 16.75, "PBE0-D3(BJ)": 16.71, "r²SCAN-D4": 16.79, "B2GP-PLYP-D3(BJ)": 17.35, "CCSD(T)": 17.04}, "agreement": "They agree on its sign, and span 0.64 eV (4% of ωB97M-V's).", "of_which_eV": {"zero-point": -0.13, "spin–orbit": 0.0}, "dissociation_energy_of_FeO(OH)⁺_into_these_in_ωB97M-V_eV": 6.98}, {"dissociative attachment": "e⁻ + FeO(OH) → FeO⁻ + OH", "eV": {"ωB97M-V": 2.19, "PBE0-D3(BJ)": 2.37, "r²SCAN-D4": 2.41, "B2GP-PLYP-D3(BJ)": 2.53, "CCSD(T)": 2.61}, "agreement": "They agree on its sign, and span 0.42 eV (19% of ωB97M-V's).", "of_which_eV": {"zero-point": -0.09, "spin–orbit": -0.05}, "dissociation_energy_of_FeO(OH)⁻_into_these_in_ωB97M-V_eV": 4.4}, {"dissociative attachment": "e⁻ + FeO(OH) → FeO + OH⁻", "eV": {"ωB97M-V": 2.07, "PBE0-D3(BJ)": 2.18, "r²SCAN-D4": 2.18, "B2GP-PLYP-D3(BJ)": 2.68, "CCSD(T)": 2.34}, "agreement": "They agree on its sign, and span 0.61 eV (29% of ωB97M-V's).", "of_which_eV": {"zero-point": -0.09, "spin–orbit": 0.0}, "dissociation_energy_of_FeO(OH)⁻_into_these_in_ωB97M-V_eV": 4.28}, {"ion pair": "e⁻ + FeO(OH) → FeO⁺ + OH⁻ + e⁻", "eV": {"ωB97M-V": 10.73, "PBE0-D3(BJ)": 10.8, "r²SCAN-D4": 10.88, "B2GP-PLYP-D3(BJ)": 10.57, "CCSD(T)": 10.8}, "agreement": "They agree on its sign, and span 0.31 eV (3% of ωB97M-V's).", "of_which_eV": {"zero-point": -0.09, "spin–orbit": 0.0}}]}], "notes": ["In ωB97M-V the lowest dissociative ionisation here is e⁻ + FeO(OH) → Fe(OH)⁺ + O + 2 e⁻, at 11.79 eV. Another is lower in r²SCAN-D4.", "In ωB97M-V the lowest dissociative attachment here is e⁻ + FeO(OH) → FeO + OH⁻, at 2.07 eV. Another is lower in B2GP-PLYP-D3(BJ)."]}, "structures": [{"species": "FeO(OH)", "spin": "sextet", "⟨S²⟩_in_ωB97M-V": 8.78, "spins_relaxed": ["doublet", "quartet", "sextet"], "electronic_energies_of_other_low_spins_over_this_one_eV": {"quartet": {"ωB97M-V": 0.01, "PBE0-D3(BJ)": 0.17, "r²SCAN-D4": 0.34, "B2GP-PLYP-D3(BJ)": 0.43, "note": "This is a mixture of spins (⟨S²⟩ is 4.50 in ωB97M-V), so the pure quartet's gap may differ much."}}, "starts_relaxed": {"by the learned potential": 58, "by DFT": 15}, "in_ωB97X-D3(BJ)": {"parts": [{"part": "Fe", "count": 1, "Hirshfeld_charge_e": 0.69, "Hirshfeld_spin": 4.08}, {"part": "O", "count": 1, "distances_Å": {"Fe–O": 1.636}, "Hirshfeld_charge_e": -0.41, "Hirshfeld_spin": 0.78}, {"part": "OH", "count": 1, "distances_Å": {"Fe–O": 1.805}, "Hirshfeld_charge_e": -0.28, "Hirshfeld_spin": 0.14}], "angles_degrees": {"O–Fe–O": [171]}, "zero_point_energy_eV": 0.379, "harmonic_wavenumbers_cm⁻¹": "35 48 429 686 934 3979", "atoms_Å": "Fe 0.000 0.000 0.000; O 1.264 -0.500 -0.910; O -1.198 0.726 1.137; H -2.130 0.617 1.312"}}, {"species": "FeO(OH)⁺", "spin": "quintet", "⟨S²⟩_in_ωB97M-V": 6.07, "spins_relaxed": ["singlet", "triplet", "quintet", "septet"], "electronic_energies_of_other_low_spins_over_this_one_eV": {"triplet": {"ωB97M-V": 0.37, "PBE0-D3(BJ)": 0.45, "r²SCAN-D4": 0.56, "B2GP-PLYP-D3(BJ)": 0.19, "note": "This is a mixture of spins (⟨S²⟩ is 2.89 in ωB97M-V), so the pure triplet's gap may differ much."}}, "starts_relaxed": {"by the learned potential": 72, "by DFT": 17}, "in_ωB97X-D3(BJ)": {"parts": [{"part": "Fe", "count": 1, "Hirshfeld_charge_e": 1.03, "Hirshfeld_spin": 3.17}, {"part": "O", "count": 1, "distances_Å": {"Fe–O": 1.556}, "Hirshfeld_charge_e": -0.1, "Hirshfeld_spin": 0.57}, {"part": "OH", "count": 1, "distances_Å": {"Fe–O": 1.683}, "Hirshfeld_charge_e": 0.07, "Hirshfeld_spin": 0.26}], "angles_degrees": {"O–Fe–O": [109]}, "zero_point_energy_eV": 0.444, "harmonic_wavenumbers_cm⁻¹": "256 486 781 850 1030 3763", "atoms_Å": "Fe 0.000 0.000 0.000; O 0.269 1.533 -0.025; O -1.624 -0.256 0.360; H -2.302 0.419 0.530"}}, {"species": "FeO(OH)⁻", "spin": "quintet", "⟨S²⟩_in_ωB97M-V": 6.02, "spins_relaxed": ["singlet", "triplet", "quintet", "septet"], "starts_relaxed": {"by the learned potential": 44, "by DFT": 12}, "in_ωB97X-D3(BJ)": {"parts": [{"part": "Fe", "count": 1, "Hirshfeld_charge_e": 0.11, "Hirshfeld_spin": 3.6}, {"part": "O", "count": 1, "distances_Å": {"Fe–O": 1.677}, "Hirshfeld_charge_e": -0.69, "Hirshfeld_spin": 0.31}, {"part": "OH", "count": 1, "distances_Å": {"Fe–O": 1.908}, "Hirshfeld_charge_e": -0.43, "Hirshfeld_spin": 0.09}], "angles_degrees": {"O–Fe–O": [179]}, "zero_point_energy_eV": 0.38, "harmonic_wavenumbers_cm⁻¹": "142 150 524 552 846 3913", "atoms_Å": "Fe 0.000 0.000 0.000; O 1.164 -0.664 -1.008; O -1.297 0.786 1.158; H -2.164 0.379 1.199"}}], "notes_on_the_results": {"doubts": ["ωB97M-V is 0.64 eV from CCSD(T) for e⁻ + FeO(OH) → Fe(OH)⁺ + O⁻ + e⁻ (and over 0.35 eV for 5 more thresholds), so the main value is unsure.", "CCSD(T) is unsure, since its triples move it by 0.72 eV for e⁻ + FeO(OH) → Fe(OH) + O⁺ + 2 e⁻ (and over 0.6 eV for 2 more thresholds).", "The double hybrid lies 0.81 eV outside the other functionals' range for the adiabatic ionisation energy (and over 0.6 eV for 1 threshold). Either side may be wrong, as where one determinant describes a species badly.", "The quartet of FeO(OH) lies too close to its sextet to be sure of its spin.", "In the reference determinant of CCSD(T), FeO(OH)⁺ is a mixture of spins (⟨S²⟩ is 6.53, against 6.00 for a pure quintet), which makes CCSD(T) and B2GP-PLYP-D3(BJ) less sure.", "In B2GP-PLYP-D3(BJ), FeO(OH)⁺ slid away from the electronic state that it started in.", "The methods disagree on the spin of Fe(OH): the quartet is lower in ωB97M-V, by up to 0.06 eV. The relaxed Fe(OH) is taken as the sextet in every method.", "In ωB97M-V, FeO⁻ is a mixture of spins (⟨S²⟩ is 4.30, against 3.75 for a pure quartet), and no energy is corrected for that.", "In ωB97M-V, FeO(OH)⁺ at the neutral's structure is a mixture of spins (⟨S²⟩ is 6.74, against 6.00 for a pure quintet), and no energy is corrected for that."]}, "run_times": ["search over shapes, conformers and spins, with the learned potential OrbMol-v2, 3 runs (2 to 4 atoms): 10 to 17 s each on 4 vCPUs (AMD EPYC).", "ωB97X-D3(BJ) relaxations of a neutral species, with its vibrations, and its single points in four functionals and with spin–orbit coupling, and its ions at that structure, its Hartree–Fock orbitals and its dipole in small fields, in PySCF, 5 runs (1 to 4 atoms): 21 to 676 s each on 4 vCPUs (AMD EPYC).", "CCSD(T) in a quadruple-zeta basis, in PySCF, 12 runs (2 to 4 atoms): 42 to 327 s each on 8 vCPUs (AMD EPYC).", "search over the ions' shapes, conformers and spins, with the learned potential OrbMol-v2, 2 runs (3 to 4 atoms): 19 to 35 s each on 4 vCPUs (AMD EPYC).", "ωB97X-D3(BJ) relaxations of a cation, with its vibrations, and its single points in four functionals and with spin–orbit coupling, in PySCF, 5 runs (1 to 4 atoms): 7 to 652 s each on 4 vCPUs (AMD EPYC, Intel Xeon).", "ωB97X-D3(BJ) relaxations of an anion, with its vibrations, and its single points in four functionals and with spin–orbit coupling, in PySCF, 5 runs (1 to 4 atoms): 10 to 497 s each on 4 vCPUs (AMD EPYC, Intel Xeon).", "CCSD(T) in a quadruple-zeta basis, in PySCF, 6 runs (1 to 2 atoms): 5 to 10 s each on 4 vCPUs (AMD EPYC)."]}